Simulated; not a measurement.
{"formula": "V2CuAl", "space_group": "P4/mmm", "property": "Bader charges", "method": {"name": "r²SCAN, with Bader's analysis of the density", "program": "our DFT code", "known_error": "In our tests on over 100 crystals, our DFT code's and VASP's mean charges of an element differed by 0.01 e in the median, and by about 0.3 e at most, in perchlorates, where our DFT code's match a calculation with all the electrons."}, "notes": ["A Bader charge is not an oxidation state: in a salt it's usually smaller, and in an alloy it also counts how the atoms share the space.", "Our own script averages the atoms' charges, and gives any maximum of the density on a bond between two like atoms of a non-metal or metalloid to those atoms.", "Electrons between the atoms, as in an electride, count as an atom's unless the density has a maximum there.", "The remaining notes are on the crystal's structure and ground state.", "r²SCAN can give a metal moments that are too large, or that the real one lacks, and can choose the wrong order."], "structure": {"cell": {"a": 3.6, "c": 4.163}, "sites": [["V", "2e", 0, 0.5, 0.5], ["Cu", "1a", 0, 0, 0], ["Al", "1c", 0.5, 0.5, 0]], "relaxed_in": "r²SCAN", "starting_structure": "a calculated one from the Alexandria database"}, "values": {"mean_charges_e": {"V": 0.46, "Cu": -1.43, "Al": 0.51}, "mean_basin_volumes_Å3": {"V": 12.3, "Cu": 17.5, "Al": 11.7}}, "ground_state": {"method": "r²SCAN", "program": "our DFT code", "energy_above_hull_meV_per_atom": 17, "magnetic_order": "antiferromagnetic"}, "run_times": {"this_property": ["Our DFT code, r²SCAN single point with Bader charges (8 atoms, 784 k-points, spin-polarised): 79 s on 4 vCPUs (Intel Xeon)."]}}